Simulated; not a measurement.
{"material": "A free film of zinc blende (F-43m) GaN with (110) faces, 16 layers of cations thick, at its crystal's own lattice, bare", "series": ["A free film of zinc blende (F-43m) GaN with (110) faces, at its crystal's own lattice, bare. What changes is the thickness.", "A free film of a compound in the phase zinc blende (F-43m) with (110) faces, 16 layers of cations thick, at its crystal's own lattice, bare. What changes is the compound."], "method": "Plane-wave PAW DFT in VASP 6.6.1, with static nuclei and a 600 eV cutoff, on a neutral periodic film of Ga16N16 with 14 Å of vacuum and a dipole correction. It was cut from the crystal's r²SCAN+rVV10 structure (indexed on a cell of 4.501, 4.501 and 4.501 Å at 90.0°, 90.0° and 90.0°), with a face of 3.183 × 4.501 Å at 90.0°. Energies are on a 5×2 k-mesh that is shifted off Γ. Levels are on a 6×4 one with Γ, which can miss a band's edge, and so are HSE06's energies, as differences from r²SCAN+rVV10's. One-shot HSE06 is HSE06's energy and levels on r²SCAN+rVV10's orbitals, without self-consistency. There is no vibrational energy, substrate or electrode. The learned potential PET-MAD, with an electrostatic term of ours, relaxed 134 arrangements of a face on 1 cut between the layers of cations, with the inside held, and then 10 whole films. With its steps, r²SCAN+rVV10 relaxed 1 structure. No larger cell was searched, and no other phase unless the film fell into it. Every atom was free, with no symmetry. The other functionals' values are single points on that structure and on its crystal's. By our own marks, a film keeps its phase if at most a twentieth of its middle layers' bonds break, as few are new, and as vectors they lie within 0.35 Å of the crystal's on average. A bond that moves by over 1.2 Å counts as broken.", "known_errors": ["r²SCAN+rVV10's bare surface energies, as means over Wulff shapes, against 17 measured on oxides, nearly all by calorimetry on powders: 28% off on average (our mark is 25%), and 7 are too large in size; the changes between them are 79% off (mark 50%), and 37 of 49 go the right way. This missed our marks. The measurements disagree too: monoclinic ZrO2 has 3.45 J/m² by its heat of solution (Radha et al., 2009), and 1.93 by that of adsorbing water (Drazin and Castro, 2015).", "r²SCAN+rVV10's shifts of the outer atoms, against 18 from diffraction on TiO2, Al2O3, MgO and ZnO: 64% off on average (our mark is 40%), and 12 are too large in size; 16 of 18 have the right sign. This missed our marks.", "The crystals' ionisation energies in HSE06, one-shot or self-consistent, against 9 from photoemission on oxides and GaN: 7% off on average (our mark is 10%), and 3 are too large in size; the changes between them are 71% off (mark 50%), and 24 of 27 go the right way. This missed our marks.", "A search with twice the effort, from another seed, found a lower form, by over 0.02 J/m², in 0 of 40 bare films that keep their phase. The largest gain was 0.00 J/m², or 0% of their mean surface energy.", "The records give the forms so found, but a film with no such start may have missed as much.", "In PBEsol, Quantum ESPRESSO's energies for each area differ from VASP's by 1.1% on average, in 82 of our bare films.", "On average over the 22 of our bare GaN films that had both, one-shot HSE06 differs from self-consistent HSE06 by 0.2% in the energy for each area, +0.15 eV (+2.4%) in the ionisation energy and -0.00 eV (-0.1%) in the gap."], "thickness_at_the_crystal's_density_nm": 2.55, "r²SCAN+rVV10_phase": "Of the 32 bonds that its middle has as cut, it has broken 0, and it has made 0 new. As vectors they lie 0.00 Å from the crystal's. The coordination there is 4.0. So it keeps its phase.", "energies": {"about": "The film's energy over that of its crystal, for the area of its two faces, so it's their mean.", "surface_energy_J_per_m2": {"r²SCAN+rVV10": 2.259, "r²SCAN": 2.029, "PBEsol": 1.937, "LDA": 2.119, "one-shot HSE06": 1.936, "spread_as_percent_of_the_main_value": 14}, "the_compound's_usual_phase": "wurtzite (P6₃mc)", "the_film's_energy_over_that_phase's_crystal_meV_per_cation": {"r²SCAN+rVV10": 266.0, "r²SCAN": 240.6, "PBEsol": 228.3, "LDA": 248.2, "one-shot HSE06": 234.3}, "its_own_crystal's_part_of_that_meV_per_cation": {"r²SCAN+rVV10": 13.6, "r²SCAN": 13.8, "PBEsol": 11.9, "LDA": 11.4, "one-shot HSE06": 17.9}}, "r²SCAN+rVV10_stress": {"about": "The film's stress beyond its crystal's, as the mean of its two faces. It's positive where a face would shrink, and x is along the cell's first axis.", "surface_stress_N_per_m": {"xx": -1.02, "yy": -0.2, "xy": 0.0}}, "levels_eV": {"the_top's_vacuum_over_the_bottom's": {"r²SCAN+rVV10": 0.0, "r²SCAN": 0.0, "PBEsol": 0.0, "LDA": 0.0}, "about_the_edges": "Against the vacuum beside each face. The film's own edges are its last filled and first empty levels, wherever in the film they lie. The crystal's edges are those of the bulk, placed by the mean potential at the middle layers' cations, so they leave out surface states and confinement.", "the_film's_own_edges": {"r²SCAN+rVV10": {"top": {"ionisation_energy": 5.98, "electron_affinity": 4.07}, "bottom": {"ionisation_energy": 5.98, "electron_affinity": 4.06}, "gap": 1.92}, "one-shot HSE06": {"top": {"ionisation_energy": 6.55, "electron_affinity": 3.76}, "bottom": {"ionisation_energy": 6.55, "electron_affinity": 3.76}, "gap": 2.79}}, "the_crystal's_edges": {"r²SCAN+rVV10": {"top": {"ionisation_energy": 6.14, "electron_affinity": 4.04}, "bottom": {"ionisation_energy": 6.14, "electron_affinity": 4.03}, "gap": 2.1}, "one-shot HSE06": {"top": {"ionisation_energy": 6.69, "electron_affinity": 3.72}, "bottom": {"ionisation_energy": 6.69, "electron_affinity": 3.72}, "gap": 2.96}}}, "r²SCAN+rVV10_structure": {"about": "Coordinations are Hoppe's effective ones, with their weighted bond lengths. An anion's charge is Bader's, with its hydrogens'. A face's anions are those down to 1.2 Å under its outer layer of cations.", "space_group_within_0.05_A": "Pmn2_1", "its_cut_leaves_two_like_faces": true, "the_crystal": {"coordination": 4.0, "bond_A": 1.949, "bader_charge_e": 1.61, "anions": ["1 N on 4 cations at 1.95 Å, -1.61 e"]}, "layers_of_cations_from_the_top": {"coordination": [3.0, 4.0, 4.0, 4.0, 4.0, 4.0, 4.0, 4.0, 4.0, 4.0, 4.0, 4.0, 4.0, 4.0, 4.0, 3.0], "bond_A": [1.868, 1.949, 1.954, 1.948, 1.948, 1.948, 1.948, 1.948, 1.948, 1.948, 1.948, 1.948, 1.948, 1.954, 1.949, 1.868], "bader_charge_e": [1.52, 1.6, 1.6, 1.61, 1.61, 1.61, 1.61, 1.61, 1.61, 1.61, 1.61, 1.61, 1.61, 1.6, 1.6, 1.52]}, "spacings_between_them_A": [1.339, 1.654, 1.57, 1.597, 1.588, 1.59, 1.59, 1.59, 1.59, 1.59, 1.588, 1.597, 1.57, 1.653, 1.341], "their_changes_from_the_crystal's_percent": [-15.8, 3.9, -1.3, 0.3, -0.2, -0.1, -0.1, -0.1, -0.1, -0.1, -0.2, 0.3, -1.3, 3.9, -15.8], "each_face's_anions_and_any_foreign_ones_inside": {"top": ["1 N on 3 cations at 1.88 Å, -1.52 e"], "bottom": ["1 N on 3 cations at 1.88 Å, -1.52 e"]}, "cell_A": [[3.183, 0.0, 0.0], [0.0, 4.501, 0.0], [0.0, 0.0, 37.9]], "fractional_positions": {"N": "0.0036 0.2535 0.8154; 0.5032 0.7551 0.7729; 0.0030 0.2514 0.7309; 0.5028 0.7533 0.6887; 0.0025 0.2529 0.6468; 0.5023 0.7532 0.6049; 0.0023 0.2532 0.5629; 0.5023 0.7533 0.5210; 0.0022 0.2534 0.4790; 0.5020 0.7535 0.4371; 0.0020 0.2536 0.3951; 0.5021 0.7535 0.3532; 0.0022 0.2540 0.3113; 0.5024 0.7521 0.2691; 0.0025 0.2558 0.2271; 0.5026 0.7542 0.1846", "Ga": "0.5037 0.4545 0.8093; 0.0032 0.0003 0.7740; 0.5030 0.5017 0.7303; 0.0028 0.0035 0.6889; 0.5025 0.5028 0.6468; 0.0023 0.0030 0.6049; 0.5022 0.5031 0.5629; 0.0023 0.0032 0.5210; 0.5022 0.5033 0.4790; 0.0020 0.0033 0.4371; 0.5020 0.5034 0.3951; 0.0021 0.0033 0.3532; 0.5022 0.5042 0.3111; 0.0024 0.0025 0.2697; 0.5025 0.5011 0.2260; 0.0026 0.9552 0.1907"}}, "run_times": ["a crystal's r²SCAN+rVV10 relaxation in VASP, with steps from PET-MAD, 2 runs (2 to 4 atoms): 209 to 391 s each on 8 vCPUs (AMD EPYC).", "a search of the faces with the learned potential PET-MAD, 2 runs (32 atoms): 69 to 82 s each on 16 vCPUs (AMD EPYC).", "a film's r²SCAN+rVV10 relaxation in VASP, with steps from PET-MAD (32 atoms): 486 s on 16 vCPUs (Intel Xeon).", "a film's single points in VASP, in r²SCAN+rVV10, r²SCAN, PBEsol and the LDA, with Bader's charges by critic2 (32 atoms): 818 s on 16 vCPUs (AMD EPYC).", "a film's one-shot HSE06 single point in VASP, after one in r²SCAN+rVV10 (32 atoms): 1,119 s on 16 vCPUs (AMD EPYC).", "a crystal's single points in VASP, in r²SCAN+rVV10, r²SCAN, PBEsol and the LDA, with Bader's charges by critic2, 3 runs (2 to 4 atoms): 138 to 286 s each on 8 vCPUs (AMD EPYC, Intel Xeon).", "a crystal's one-shot HSE06 single point in VASP, after one in r²SCAN+rVV10, 3 runs (2 to 4 atoms): 190 to 320 s each on 8 vCPUs (AMD EPYC, Intel Xeon)."]}